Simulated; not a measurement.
{"formula": "ZrGa3Al2", "space_group": "Cmmm", "property": "electric field gradients and quadrupole couplings", "method": {"name": "r²SCAN", "program": "dft", "known_error": "In our tests on 74 crystals, 83 quadrupole couplings of various elements lay typically 10% from the measured ones, and within 25% four times in five, though small ones can be far off."}, "notes": ["The gradients are for atoms at rest. Vzz is the tensor's principal value of largest size. A coupling is the size of eQVzz/h, for the isotope's tabulated quadrupole moment Q (Stone, IAEA, INDC(NDS)-0833, 2021). A site's number counts its element's sites in the structure's order."], "caution": "Some of these results are doubtful; see the notes after them.", "structure": {"cell": {"a": 4.009, "b": 13.027, "c": 3.887}, "sites": [["Zr", "2a", 0, 0, 0], ["Ga", "2c", 0.5, 0, 0.5], ["Ga", "4j", 0, 0.1727, 0.5], ["Al", "4i", 0, 0.3327, 0]], "relaxed_in": "r²SCAN", "starting_structure": "a calculated one from the Alexandria database"}, "values": {"sites": {"Zr": {"Vzz_1e21_V_per_m2": 1.89, "asymmetry": 0.13, "isotope": "91Zr", "quadrupole_coupling_size_MHz": 8.04, "highest_NQR_line_MHz": 2.4}, "Ga1": {"Vzz_1e21_V_per_m2": 10.0, "asymmetry": 0.3, "isotope": "69Ga", "quadrupole_coupling_size_MHz": 41.4, "highest_NQR_line_MHz": 21.0}, "Ga2": {"Vzz_1e21_V_per_m2": 2.99, "asymmetry": 0.73, "isotope": "69Ga", "quadrupole_coupling_size_MHz": 12.4, "highest_NQR_line_MHz": 6.71}, "Al": {"Vzz_1e21_V_per_m2": 0.99, "asymmetry": 0.51, "Vzz_axis": "along c", "isotope": "27Al", "quadrupole_coupling_size_MHz": 3.52, "highest_NQR_line_MHz": 1.01}}}, "ground_state": {"method": "r²SCAN", "program": "dft", "energy_above_hull_meV_per_atom": 131, "magnetic_order": "none"}, "notes_on_the_results": {"notes": ["By Löwdin's projections, Al's p orbital along the axis of Vzz holds 0.59 electrons, and the two across it 0.66 each on average. These counts move charge from anions to cations, so they compare only between sites with like neighbours, and to about 0.03 electron. In our tests an imbalance of under 0.2 electron followed the gradient poorly.", "At Zr, Ga1 and Ga2, a coarser mesh of k-points may change the gradient by up to a quarter, or by 0.04 × 10²¹ V/m² where it is small."]}, "run_times": {"this_property": ["r²SCAN single point with electric field gradients (6 atoms, 3,822 k-points): 35 s on 16 vCPUs (Intel Xeon).", "r²SCAN single point with electric field gradients (6 atoms, 1,944 k-points): 31 s on 4 vCPUs (Intel Xeon).", "r²SCAN single point (6 atoms, 864 k-points): 27 s on 4 vCPUs (Intel Xeon).", "Together these used 13 vCPU-minutes."]}}